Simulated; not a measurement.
{"formula": "Mg4InGa15", "space_group": "P4/mmm", "property": "plasma frequency and Fermi velocity", "method": {"name": "r²SCAN", "program": "The DFT code and BoltzTraP2 26.3.1", "known_error": "In our tests on 28 metals, its plasma frequencies missed the measured ones by 13% in the median and were mostly too high, most of all in the magnets Fe and FeSn, at 1.7 and 2.6 times the measured."}, "notes": ["BoltzTraP2 interpolated the bands from 6739 irreducible k-points. The sums over the Fermi surface are at 300 K, without spin–orbit coupling. The plasma frequency is Drude's, unscreened. All electrons are taken to have one mean free path λ, which isn't calculated. Correlations that make electrons heavier are left out."], "structure": {"cell": {"a": 4.125, "c": 21.487}, "sites": [["Mg", "2g", 0, 0, 0.208], ["Mg", "2g", 0, 0, 0.4025], ["In", "1a", 0, 0, 0], ["Ga", "1c", 0.5, 0.5, 0], ["Ga", "2e", 0, 0.5, 0.5], ["Ga", "2h", 0.5, 0.5, 0.2084], ["Ga", "2h", 0.5, 0.5, 0.4027], ["Ga", "4i", 0, 0.5, 0.1098], ["Ga", "4i", 0, 0.5, 0.3053]], "relaxed_in": "r²SCAN", "starting_structure": "a calculated one from the Alexandria database"}, "values": {"plasma_frequency_eV": 8.41, "rms_fermi_velocity_1e5_m_per_s": 12.1, "resistivity_times_mean_free_path_1e-16_ohm_m2": 8.88, "lowest_plasma_frequency_eV": 7.78, "highest_plasma_frequency_eV": 8.71, "resistivity_times_mean_free_path_along_best_axis_1e-16_ohm_m2": 8.33, "resistivity_times_mean_free_path_along_worst_axis_1e-16_ohm_m2": 10.2}, "ground_state": {"method": "r²SCAN", "program": "dft", "energy_above_hull_meV_per_atom": 94, "magnetic_order": "none"}, "notes_on_the_results": {"notes": ["The plasma frequency is 8.71 eV in the ab plane and 7.78 along c, with a root mean square of 8.41. On their own k-mesh, these sums have 0.34 states per eV and atom at the Fermi level.", "The resistivity times λ is 8.33 × 10⁻¹⁶ Ω m² in the ab plane and 10.2 along c, with a harmonic mean of 8.88."]}, "run_times": {"this_property": ["r²SCAN single point with band energies, 20 runs (20 atoms, 128 k-points): from 11 s (bands at 77 k-points) to 2.6 min (bands at 1,124 k-points) on 16 vCPUs, summing to 23 min.", "BoltzTraP2, band interpolation and Boltzmann transport, 6 runs (20 atoms): from 14 s (18 bands, 40 irreducible k-points) to 1.7 min (18 bands, 2,604 irreducible k-points) on 4 vCPUs (AMD EPYC), summing to 3.8 min.", "BoltzTraP2, band interpolation and Boltzmann transport (20 atoms, 18 bands, 6,739 irreducible k-points): 4.7 min on 32 vCPUs (AMD EPYC).", "Together these used 9.0 vCPU-hours."]}}